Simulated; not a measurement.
{"formula": "BaAg2GeS4", "space_group": "I-42m", "property": "second-order optical susceptibility", "method": {"name": "r²SCAN perturbation theory to third order, for the electrons at low frequency with the ions held", "program": "The DFT code, with our own scripts for the figures over directions", "known_error": "In our tests on CdTe, ZnGeP₂, GaAs and ZnO, whose gaps in r²SCAN are under 1.5 eV, the largest entries were 1.2, 1.2, 1.35 and 3.2 times those measured with infrared light (ZnO's by Zu et al., arXiv:2304.14532), and a smaller entry was far rougher."}, "notes": ["The response has local fields but no excitons, and keeps r²SCAN's own gap, which is about 1.0 eV on its k-mesh, though a mesh can miss the band edges.", "d is half of χ⁽²⁾, in Voigt's notation with x, y and z along a, b and c. Symmetry, and Kleinman's at low frequency, gives the entries that aren't listed, and all change sign in the inverted crystal.", "A powder's d is Kurtz and Perry's root mean square over orientations, which ignores phase matching. The largest d is a size, without its sign.", "Miller's ratio is the powder's d over the cube of the mean linear susceptibility.", "The remaining notes are on the crystal's structure and ground state.", "r²SCAN puts Cu's and Ag's filled d levels too high, so such a compound's gap is typically 0.6 to 1.1 eV too narrow, and can close."], "values": {"powder_d_pm_per_V": 7.52, "largest_d_with_pump_and_harmonic_polarised_alike_pm_per_V": 10.3, "light_polarised_for_that_d": "at θ = 55° from z and φ = 45° from x", "d_pm_per_V": {"d14": -8.89}, "refractive_indices_for_light_polarised": {"across c": 2.519, "along c": 2.302}, "miller_ratio_pm_per_V": 0.06}, "structure": {"cell": {"a": 6.827, "c": 8.137}, "sites": [["Ag", "4d", 0, 0.5, 0.25], ["Ba", "2a", 0, 0, 0], ["Ge", "2b", 0, 0, 0.5], ["S", "8i", 0.189, 0.189, 0.3447]], "relaxed_in": "r²SCAN", "starting_structure": "a measured one from the Crystallography Open Database"}, "ground_state": {"method": "r²SCAN", "program": "dft", "energy_above_hull_meV_per_atom": 0, "magnetic_order": "none"}, "run_times": {"this_property": ["r²SCAN DFPT Raman tensors and χ⁽²⁾ with their ground state (8 atoms, 4×4×4 k-mesh, 6×6×6 k-mesh for the density and further k-points of its own for the field's response): 4.0 min on 16 vCPUs (AMD EPYC)."]}}